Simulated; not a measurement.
{"formula": "AgMoO2(PO4)", "space_group": "P2_1/c", "property": "spin–orbit splittings at the band edges", "method": {"name": "r²SCAN with spin–orbit coupling", "program": "dft", "known_error": "In our tests on 11 semiconductors with no atom heavier than tellurium, r²SCAN's split-off energies were typically 5% under the measured ones (in Carrier and Wei, arXiv:cond-mat/0403409), while its gaps are usually too narrow, and its spin splittings have had only one test against measurement (Sakano et al., arXiv:1205.3005)."}, "notes": ["The bands, and so the gap, were made self-consistent with spin–orbit coupling, with no atom moved.", "The crystal has an inversion, which with time reversal keeps every level twofold, so no band's spins are split.", "Coordinates of k are in the reciprocal axes of the conventional cell.", "The remaining notes are on the crystal's structure and ground state.", "r²SCAN puts Cu's and Ag's filled d levels too high, so such a compound's gap is typically 0.8 to 1.5 eV too narrow, and can close."], "structure": {"cell": {"a": 6.346, "b": 11.924, "c": 13.408, "beta": 115.66}, "sites": [["Ag", "4e", 0.0829, 0.213, 0.1255], ["Ag", "4e", 0.3725, 0.7019, 0.8587], ["Mo", "4e", 0.1438, 0.1014, 0.8851], ["Mo", "4e", 0.3759, 0.6019, 0.1311], ["P", "4e", 0.1897, 0.1129, 0.4356], ["P", "4e", 0.3663, 0.5414, 0.6233], ["O", "4e", 0.0373, 0.1644, 0.7556], ["O", "4e", 0.0626, 0.5683, 0.1208], ["O", "4e", 0.1072, 0.9613, 0.8581], ["O", "4e", 0.1492, 0.6164, 0.5959], ["O", "4e", 0.1957, 0.2374, 0.4656], ["O", "4e", 0.2741, 0.6752, 0.0078], ["O", "4e", 0.2918, 0.0704, 0.0624], ["O", "4e", 0.2955, 0.096, 0.3526], ["O", "4e", 0.3342, 0.0509, 0.5429], ["O", "4e", 0.444, 0.7037, 0.2316], ["O", "4e", 0.4765, 0.1083, 0.9174], ["O", "4e", 0.4961, 0.5248, 0.7476]], "relaxed_in": "r²SCAN", "starting_structure": "a calculated one from the Materials Project"}, "values": {"r²SCAN_gap_without_the_coupling_eV": 2.18, "r²SCAN_gap_with_the_coupling_eV": 2.12, "valence_top_at": "zone-boundary point k = (0.5, 0, 0)", "conduction_bottom_at": "zone-boundary point k = (0.5, 0, 0)", "valence_spin_splitting_meV": 0, "valence_spin_splitting_coefficient_α_eV_Å": 0, "conduction_spin_splitting_meV": 0, "conduction_spin_splitting_coefficient_α_eV_Å": 0}, "ground_state": {"method": "r²SCAN", "program": "dft", "energy_above_hull_meV_per_atom": 0, "magnetic_order": "none"}, "notes_on_the_results": {"notes": ["Without the coupling, neither edge is a threefold level that lies clear of the other bands, so no split-off energy is given."]}, "run_times": {"this_property": ["r²SCAN+SOC single point with band energies (72 atoms, 12 k-points, with a search for the band edges over many further k-points): 89 s on 16 vCPUs (AMD EPYC)."]}}